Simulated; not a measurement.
{"conductor": "RuAl (CsCl type)", "boundary": "Σ7 (321)[-111] symmetric tilt boundary", "disorientation_deg": 38.2, "guest": "Ti in place of Al", "series": ["The resistance that guests add to the Σ7 (321)[-111] symmetric tilt boundary of RuAl (CsCl type)", "The resistance that Ti adds to conductors' grain boundaries"], "method": "Landauer transmission at zero bias between two semi-infinite perfect crystals, from plane-wave PAW DFT in our DFT code, in r²SCAN, PBEsol and LAK (the meta-GGA of Lebeda, Aschebrock and Kümmel), all on one structure. The junction's potential comes from a slab of 122 atoms, with about 15 Å or more of each crystal, k-points that span 38 Å or more, a Gaussian smearing of 0.1 eV and no search for lower electronic states. Each crystal's potential comes from a bulk run of its own. The plane waves fade out smoothly around 450 eV in r²SCAN, 360 eV in PBEsol and 570 eV in LAK. The conductance per area, G, is averaged over the electrons' energies at 300 K, with the atoms at rest, and is summed over 475 inequivalent k-points in r²SCAN, which the program refined. With G₁ and G₂ the perfect crystals' ballistic conductances, the specific resistance is 1/G − (1/G₁ + 1/G₂)/2, a formula that takes the arriving electrons' directions to be randomised. 1 fΩ m² is 10⁻¹⁵ Ω m². Those sizes and methods are of the cell with 3.0 guests per nm². The clean boundary has the same cutoffs, in its own repeat.", "structure_found_by": "The clean boundary is flat, ordered and at 0 K. 764 trials on interatomic potentials, ranked by the learned potential PET-MAD, proposed its forms, at the crystal's own composition. r²SCAN relaxed the best in a periodic bicrystal, whose boundaries are about 12 Å apart, and this is the lowest that ended soundly, or the simplest that ties with it. It was then set between two perfect crystals at r²SCAN's lattice, which were held at the offset of that bicrystal's grains, and r²SCAN relaxed the 19 Å between them again, in a slab with about 7 Å or more of each. At 1.0 guests per nm², a learned potential proposed the guest's sites, r²SCAN relaxed 7 of them, and the lowest sound one was taken. Each denser cell starts from that site in a smaller repeat, with no new search, so it needn't be the lowest form at its coverage, and whether it would form wasn't calculated. Every cell was relaxed as a bicrystal with guests at one of its two boundaries, whose grains could part and slide, and then between perfect crystals as the clean one was. The guests are an ordered array, and not a random one. The dilute guest had no moment over 0.1 μB, so no cell has spin.", "tests": "On 15 ordered grain boundaries in 11 conductors, 25 Å of each crystal in the slab changed the resistance by at most 0.5%. Relaxing a region about 10 Å thicker around each of those boundaries changed its resistance by at most 2%. As a second code, SIESTA with TBtrans repeated 200 of our smaller ordered boundaries in PBEsol, on the same structures and by the same formula. Of those, 95 had a guest, and 183 were drawn at random. It gave no result on 2 more. Our DFT code's whole resistance differed from SIESTA's by a median 1.3%, and by at most 20%. In seven null tests, in which the guest was the host's own atom in a shaken supercell, the resistance came within 1.5% of the clean boundary's, and our margin for a real change is twice that. Without the refined run, what the guests add in the main method moved by a median 0.2% of the clean boundary's resistance, and by at most 3%, in 51 cells of 19 cases. A null test at copper's coherent twin was then 3.6% off, so without that run the margin is 7% at a boundary that reflects under a tenth.", "lab_check": "We found no usable measurement of what a known amount of an impurity adds to a boundary's resistance. On elemental metals' clean boundaries this method missed its lab check, as in earlier studies, since real polycrystals resisted up to several times as much.", "the_dilute_site": {"about": "In r²SCAN, PBEsol and RPBE, on r²SCAN's structures, scaled to each method's lattice, at a fixed length and at 0 K. A negative energy favours the boundary over the guest's lowest such site in the bulk. In 20 tests, twice the area moved such an energy by about 0.04 eV on average (3 to 6% of the mean size), and by 0.2 eV at most. The lab check above isn't of these energies.", "sort": "in place of Al", "distance_from_the_boundary's_plane_A": 2.97, "segregation_energy_eV": {"r²SCAN": 0.03, "PBEsol": 0.05, "RPBE": 0.04}}, "by_coverage": [{"guests_per_nm2": 1.0, "guests'_spacing_along_their_rows_and_between_those_A": [9.4, 10.6], "doubts": ["Some of these results are doubtful; see the notes after them."], "results": {"r²SCAN": {"specific_resistance_fOhm_m2": 1.27, "conductance_per_fOhm_m2": 0.4993, "perfect_crystal's_ballistic_conductance_per_fOhm_m2": 1.37, "percent_of_channels_reflected": 63.5, "program's_estimate_of_the_k_sum's_error_in_the_conductance_percent": 0.8}, "PBEsol": {"specific_resistance_fOhm_m2": 1.21, "conductance_per_fOhm_m2": 0.5138, "perfect_crystal's_ballistic_conductance_per_fOhm_m2": 1.37, "percent_of_channels_reflected": 62.4, "program's_estimate_of_the_k_sum's_error_in_the_conductance_percent": 0.8}, "LAK": {"specific_resistance_fOhm_m2": 1.34, "conductance_per_fOhm_m2": 0.4814, "perfect_crystal's_ballistic_conductance_per_fOhm_m2": 1.36, "percent_of_channels_reflected": 64.7, "program's_estimate_of_the_k_sum's_error_in_the_conductance_percent": 0.7}}, "clean_boundary's_specific_resistance_fOhm_m2": {"r²SCAN": 1.12, "PBEsol": 1.07, "LAK": 1.18}, "added_resistance_fOhm_m2": {"r²SCAN": 0.15, "PBEsol": 0.15, "LAK": 0.16}, "added_as_percent_of_the_clean": {"r²SCAN": 14, "PBEsol": 14, "LAK": 14}, "agreement": "All 3 methods with a value have it raise the resistance, by 14%.", "in_r²SCAN": {"guest's_neighbours_within_1.25_times_its_shortest_bonds_A": {"Ru": [2.53, 2.59, 2.59, 2.6, 2.61, 2.62, 2.62, 2.91], "Al": [2.88, 2.94, 2.97, 3.01, 3.02, 3.1]}, "widening_over_the_clean_boundary_A": 0.02, "grains'_slide_from_the_start_A": 0.12, "largest_change_in_a_distance_under_3.5_A_from_the_start_A": 0.14, "guest's_Bader_charge_e": 1.49}, "notes_on_the_results": {"doubts": ["In r²SCAN and PBEsol and LAK this cell or the clean one lacks the second, refined self-consistent run, so their difference is less sure."]}}, {"guests_per_nm2": 3.0, "guests'_spacing_along_their_rows_and_between_those_A": [5.2, 6.5], "doubts": ["Some of these results are doubtful; see the notes after them."], "results": {"r²SCAN": {"specific_resistance_fOhm_m2": 1.5, "conductance_per_fOhm_m2": 0.4477, "perfect_crystal's_ballistic_conductance_per_fOhm_m2": 1.37, "percent_of_channels_reflected": 67.3, "program's_estimate_of_the_k_sum's_error_in_the_conductance_percent": 0.8}, "PBEsol": {"specific_resistance_fOhm_m2": 1.43, "conductance_per_fOhm_m2": 0.463, "perfect_crystal's_ballistic_conductance_per_fOhm_m2": 1.37, "percent_of_channels_reflected": 66.2, "program's_estimate_of_the_k_sum's_error_in_the_conductance_percent": 0.8}, "LAK": {"specific_resistance_fOhm_m2": 1.6, "conductance_per_fOhm_m2": 0.429, "perfect_crystal's_ballistic_conductance_per_fOhm_m2": 1.36, "percent_of_channels_reflected": 68.5, "program's_estimate_of_the_k_sum's_error_in_the_conductance_percent": 0.8}}, "clean_boundary's_specific_resistance_fOhm_m2": {"r²SCAN": 1.12, "PBEsol": 1.07, "LAK": 1.18}, "added_resistance_fOhm_m2": {"r²SCAN": 0.38, "PBEsol": 0.36, "LAK": 0.42}, "added_as_percent_of_the_clean": {"r²SCAN": 34, "PBEsol": 34, "LAK": 35}, "agreement": "All 3 methods with a value have it raise the resistance, by 34% to 35%.", "in_r²SCAN": {"guest's_neighbours_within_1.25_times_its_shortest_bonds_A": {"Ru": [2.54, 2.57, 2.59, 2.59, 2.6, 2.61, 2.62, 2.9], "Al": [2.89, 2.96, 2.98, 2.99, 3.0, 3.08]}, "widening_over_the_clean_boundary_A": 0.06, "grains'_slide_from_the_start_A": 0.19, "largest_change_in_a_distance_under_3.5_A_from_the_start_A": 0.56, "guest's_Bader_charge_e": 1.49}, "notes_on_the_results": {"doubts": ["In r²SCAN and PBEsol and LAK this cell or the clean one lacks the second, refined self-consistent run, so their difference is less sure."]}}], "the_boundary": {"about": "In r²SCAN, for the clean boundary in the periodic bicrystal. A bond joins unlike atoms within 3.23 Å. An atom is disturbed if its neighbours lie, as a root mean square, over a tenth of the shortest bond from their places in either grain.", "lattice_constants_A": [2.983, 2.983, 2.983], "energy_J_m2": 1.542, "excess_volume_A3_per_A2": 0.24, "repeat's_area_A2": 33.3, "the_boundary's_plane_is": "no mirror or glide plane", "disturbed_atoms_per_nm2": 36.0, "net_bonds_missing_per_nm2": 9.0, "shortest_distances_A": {"bicrystal": {"Al–Al": 2.7, "Al–Ru": 2.43, "Ru–Ru": 2.59}, "bulk": {"Al–Al": 2.98, "Al–Ru": 2.58, "Ru–Ru": 2.98}}}, "structure_at_3.0_guests_per_nm2": {"guest's_place_among_the_atoms_between_counted_from_0": 14, "repeat_in_the_plane_A": [[5.1668, 0.0, 0.0], [1.7223, 6.4441, 0.0]], "lower_crystal": {"fills_the_heights_below_A": 3.217, "vectors_A": [[-5.1668, 0.0, 0.0], [-1.7223, -6.4441, 0.0], [1.7223, 2.3015, 0.7972]], "atoms_A": [["Ru", 1.675, 6.556, 6.007], ["Al", 2.536, 7.016, 8.399]]}, "atoms_between_A": [["Al", 5.977, 6.097, 3.624], ["Ru", 3.398, 6.098, 3.611], ["Al", 0.81, 1.953, 4.408], ["Ru", 3.395, 1.96, 4.418], ["Al", 2.522, 4.259, 5.206], ["Ru", 5.107, 4.254, 5.213], ["Al", 2.536, 0.127, 5.999], ["Ru", 5.116, 0.12, 6.016], ["Ru", 1.664, 2.412, 6.812], ["Al", 4.255, 2.418, 6.83], ["Ru", 3.398, 4.726, 7.587], ["Al", 5.986, 4.703, 7.593], ["Ru", 3.42, 0.563, 8.4], ["Al", 0.83, 0.576, 8.412], ["Ti", 2.551, 2.89, 9.224], ["Ru", 5.144, 2.887, 9.266], ["Al", 4.199, 5.16, 9.93], ["Ru", 1.631, 5.179, 10.014], ["Al", 4.321, 1.095, 10.766], ["Ru", 1.771, 1.074, 10.82], ["Al", 6.008, 3.285, 11.758], ["Ru", 3.422, 3.328, 11.957], ["Al", 2.572, 5.7, 12.197], ["Ru", 5.121, 5.629, 12.261], ["Ru", 1.543, 1.351, 13.437], ["Al", 4.09, 1.408, 13.539], ["Ru", 6.569, 5.517, 14.347], ["Al", 3.953, 5.511, 14.467], ["Ru", 5.048, 3.24, 14.936], ["Al", 2.45, 3.197, 15.006], ["Ru", 3.249, 0.917, 15.881], ["Al", 0.655, 0.925, 15.898], ["Ru", 3.188, 5.027, 16.711], ["Al", 5.767, 5.037, 16.73], ["Al", 4.121, 2.754, 17.423], ["Ru", 1.521, 2.751, 17.44], ["Ru", 4.939, 0.451, 18.276], ["Al", 2.357, 0.454, 18.267], ["Al", 2.338, 4.582, 19.087], ["Ru", 4.922, 4.585, 19.079], ["Al", 0.649, 2.292, 19.846], ["Ru", 3.228, 2.291, 19.851], ["Al", 5.802, 6.432, 20.661], ["Ru", 3.219, 6.432, 20.662], ["Al", 4.078, 4.127, 21.462], ["Ru", 1.498, 4.125, 21.464]], "upper_crystal": {"fills_the_heights_above_A": 21.855, "vectors_A": [[5.1668, 0.0, 0.0], [1.7223, 6.4441, 0.0], [-1.7223, -2.3015, 0.7972]], "atoms_A": [["Ru", 3.228, 0.905, 15.876], ["Al", 2.366, 0.444, 18.267]]}}, "notes_on_the_results": {"doubts": ["In r²SCAN the guest hardly binds to this boundary, if at all, so it wouldn't gather there. Its site lies 3.0 Å from the plane, inside a grain."]}, "run_times": ["r²SCAN relaxation between two leads, in our DFT code (82 atoms): 14 s on one H200.", "r²SCAN relaxation of a bicrystal and its third vector, in our DFT code, 2 runs (180 atoms): 147 to 246 s each on 32 vCPUs (AMD EPYC, AMD EPYC 9755).", "r²SCAN relaxation between two leads, in our DFT code, 2 runs (82 to 246 atoms): 86 to 322 s each on 32 vCPUs (AMD EPYC, Intel Xeon).", "r²SCAN transmission in our DFT code (366 atoms): 468 s on one H100.", "PBEsol transmission in our DFT code (366 atoms): 360 s on one H100.", "LAK transmission in our DFT code (366 atoms): 641 s on one H100.", "r²SCAN transmission in our DFT code, 2 runs (122 atoms): 847 to 1,322 s each on 32 vCPUs (AMD EPYC, Intel Xeon).", "PBEsol transmission in our DFT code, 2 runs (122 atoms): 525 to 737 s each on 32 vCPUs (AMD EPYC).", "LAK transmission in our DFT code, 2 runs (122 atoms): 683 to 1,176 s each on 32 vCPUs (AMD EPYC, Intel Xeon).", "r²SCAN relaxation of a bicrystal and its third vector, in our DFT code, 2 runs (60 atoms): 143 to 241 s each on 16 vCPUs (AMD EPYC 9755, Intel Xeon 6975P-C)."]}